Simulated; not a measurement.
{"step": "Al(CH3CH(CH2)CH3)Br* → Al(CH3CH(CH2)CH3)* + Br*", "abbreviations": {"CH3CH(CH2)CH3": "isobutyl, C4H9"}, "face": "Al₃Ta(110)", "about": "Part of a network of reactions for the thermal atomic layer deposition of Al3Ta on itself. The slab was cut from the crystal at rev-vdW-DF2's lattice (a = 3.846, c = 8.550 Å), and is 8.1 Å thick, with its lowest 57% of atoms held and Al outermost. In rev-vdW-DF2 it had the lowest surface energy of 23 endings of 9 low-index faces that aren't polar, each in its smallest cell, at chemical potentials midway between those of the film's equilibria with its two neighbouring solids. In rev-vdW-DF2's tests of this slab with Cl, CO and an adatom, a finer k-mesh than the energies' moved an energy of adsorption by up to 0.01 eV (0.7%), a wider cell (where the site was the same) by 0.01 eV (0.6%), and more held layers by 0.04 eV (2.3%), where the percentages are of those energies' mean size.", "method": "Plane-wave PAW DFT in our DFT code. rev-vdW-DF2 made the structures and vibrations, from starts that learned potentials proposed, and r²SCAN+rVV10, optB88-vdW and RPBE are single points on those structures. optB88-vdW is close kin to rev-vdW-DF2, so their agreement shows little, and RPBE has no dispersion, so it binds large fragments too weakly. A star marks what is adsorbed. Each fragment is alone in its cell on a clean face, where a film that grows is crowded and rough. Energies are electronic, with no zero-point energy unless they say so. The slab is Al66Ta18, with its lowest 48 atoms held, in a cell of 1.40 nm² by 27.5 Å, with a dipole correction. Its k-mesh is 2×2 shifted for structures and 3×3 for energies, which are extrapolated from a Gaussian smearing of 0.2 eV. Each energy had a search for lower electronic states. rev-vdW-DF2's also tested for a magnet, and the other methods have spin only where it found one. Wavenumbers are with the slab held still, so by the reduced mass the stretch of a bond to one of its atoms is too low, by up to about half where that atom is much the lighter. Reactants and products are each at their lowest found, and apart, from runs that aren't among those timed here. Atoms count as bonded within 1.22 times the sum of their covalent radii plus 0.1 Å, and hollows of different stacking aren't told apart.", "search": "The learned potential PET-MAD began 18 scans and 40 guesses with the bonds half made, and refined the lowest, which it also tried at 24 other places. Another learned potential climbed from 32 copies of the lowest tops. DFT tried 4 of the lowest paths, and a lower one may exist. Moves between sites and conformers are taken to be faster than the step. One calculator jumped between all these structures, which is the likely cause of any warning on its trajectory's energy.", "known_errors": ["Against 15 barriers of small molecules on Ru, Rh, Ir and NiAl, derived from measurements (three are those of functionals that match molecular beams, one of them RPBE), the mean absolute error was 0.41 eV (46% of the mean size) in rev-vdW-DF2, 0.50 (55%) in r²SCAN+rVV10, 0.35 (39%) in optB88-vdW and 0.16 (18%) in RPBE. On average rev-vdW-DF2 put the 7 from the gas 0.56 eV (77%) too low, the 5 splittings on the surface 0.29 eV (31%) too low and the 3 recombinations 0.28 eV (22%) too high. In rev-vdW-DF2, 29 differences between them of over 0.2 eV (0.87 on average) were 58% off, and 86% had the right sign. So rev-vdW-DF2 missed our pass mark (0.2 eV and 25%, with differences under 50% off and 85% right in sign). RPBE met it. Trends between faces are barely tested. No measured case had a halogen, a precursor or a large ligand, or was on Mo or a silicide.", "In all 26 whole reactions that were checked against tabulated enthalpies (of metal halides, carbonyls and RuO₄), all four methods put the way from the gaseous precursor to the film too far uphill, by a mean 1.6 to 1.9 eV a molecule (47% to 57% of the mean size). Their spread doesn't show this error, and how it's shared among the steps is unknown.", "A random 162 steps were searched again on PET-MAD alone, about three times as hard and from another seed. In rev-vdW-DF2 its top was over 0.1 eV lower (about 14% of a typical barrier) in 24, and that much higher in 11. Only 10 of the lower ones were converged saddles that lead to the products, and those were at most 0.5 eV lower.", "As a test of the program alone, VASP made r²SCAN+rVV10 single points on the same structures for 1099 steps of smaller fragments without spin. Its barriers differed from our DFT code's by a mean 0.004 eV (0.6% of their mean size), and by at most 0.03."], "outcome": "The top is a saddle that was converged on DFT's forces, with a negative curvature along its mode. DFT relaxations from its two sides gave the structures before and after it. Those could stop at 0.05 eV/Å, so either may be a shelf and no true minimum.", "top_above_the_reactants_eV": {"rev-vdW-DF2": 0.39, "r²SCAN+rVV10": 0.46, "optB88-vdW": 0.37, "RPBE": 0.33, "range": "0.13 eV, 34% of their mean size (0.09 eV without RPBE)"}, "reaction_energy_eV": {"rev-vdW-DF2": 0.38, "r²SCAN+rVV10": 0.44, "optB88-vdW": 0.39, "RPBE": 0.3, "range": "0.14 eV, 37% of their mean size (0.06 eV without RPBE)", "signs": "agree"}, "rates": {"about": "By transition-state theory, at kT/h over the highest in free energy of the top and the two sides, with no tunnelling, diffusion or count of equivalent paths. Where two fragments meet, a constant is per site, and is to be multiplied by both coverages. The adsorbate's atoms vibrate harmonically on a rigid slab, with imaginary modes and those under 50 cm⁻¹ raised to that, which understates the entropy of what is loosely bound.", "°C": [200, 300, 400], "forward": {"rev-vdW-DF2_zero_point_change_to_the_top_eV": -0.01, "rev-vdW-DF2_prefactor_over_the_top_at_300_°C_per_s": "3.4e+12", "log10_rate_constant_per_s": {"rev-vdW-DF2": [8.4, 9.1, 9.6], "r²SCAN+rVV10": [7.7, 8.6, 9.2], "optB88-vdW": [8.6, 9.3, 9.8], "RPBE": [9.0, 9.7, 10.1], "range": [1.3, 1.1, 0.9], "range_without_RPBE": [0.9, 0.7, 0.6]}}, "backward": {"rev-vdW-DF2_zero_point_change_to_the_top_eV": 0.0, "rev-vdW-DF2_prefactor_over_the_top_at_300_°C_per_s": "2.2e+12", "log10_rate_constant_per_s": {"rev-vdW-DF2": [12.2, 12.3, 12.3], "r²SCAN+rVV10": [12.1, 12.2, 12.2], "optB88-vdW": [12.5, 12.5, 12.5], "RPBE": [12.0, 12.1, 12.1], "range": [0.5, 0.4, 0.4], "range_without_RPBE": [0.4, 0.3, 0.3]}}}, "in_rev-vdW-DF2": {"apart": {"Al(CH3CH(CH2)CH3)Br*": "Al to 4 Al and 1 Ta; Br to 1 Al", "Al(CH3CH(CH2)CH3)*": "Al to 3 Al and 1 Ta", "Br*": "Br to 2 Al"}, "along_the_path": {"before": {"eV_against_the_top_on_the_structures_mesh": -0.33, "parting_Al1–Br2_Å": 2.56, "bonded": "Al to 4 Al and 1 Ta; Br to 1 Al"}, "top": {"eV_against_the_top_on_the_structures_mesh": 0.0, "parting_Al1–Br2_Å": 5.31, "bonded": "Al to 4 Al and 1 Ta; Br to 1 Al"}, "after": {"eV_against_the_top_on_the_structures_mesh": -0.07, "parting_Al1–Br2_Å": 5.99, "bonded": "Al to 4 Al and 1 Ta; Br to 2 Al"}}, "at_the_top": {"bonds_to_the_slab_Å": {"Al1–Ta(s)": [2.61], "Al1–Al(s)": [2.8, 2.84, 3.05, 3.08], "Br2–Al(s)": [2.4]}, "own_bonds_Å": {"Al1–C3": 1.98, "C3–C6": 1.54, "C6–C8": 1.53, "C6–C12": 1.53}, "bader_charge_e": -0.53, "bader_charges_e": {"Al1": 0.95, "Br2": -0.79, "C3": -0.69, "C6": 0.09, "C8": 0.02, "C12": 0.01}, "work_function_eV": {"clean": 4.01, "with_it": 4.15}, "d_band_centre_of_the_bonded_atoms_when_clean_eV": 0.47, "largest_move_of_a_slab_atom_Å": 0.19, "wavenumbers_cm-1": "17i 20 38 46 55 70 97 131 151 159 215 236 271 342 362 481 594 643 785 890 937 943 995 999 1145 1154 1176 1279 1312 1347 1362 1387 1412 1427 1432 1449 2858 2868 2890 2911 2952 2965 2969 3005 3008", "structure_Å": "Al1 0.00 0.00 1.35; Br2 -4.57 -2.45 2.53; C3 -0.01 -0.11 3.33; H4 0.03 0.94 3.69; H5 -1.01 -0.49 3.63; C6 1.11 -0.93 3.97; H7 1.04 -0.80 5.07; C8 0.95 -2.43 3.69; H9 1.05 -2.64 2.61; H10 -0.04 -2.80 4.01; H11 1.73 -3.02 4.20; C12 2.49 -0.44 3.53; H13 3.31 -1.00 4.01; H14 2.62 -0.56 2.44; H15 2.63 0.63 3.76; Ta(s) 0.04 -0.19 -1.26; Al(s) 1.43 -2.34 -0.04; Al(s) -1.35 2.08 0.05; Al(s) -1.34 -2.36 -0.05; Al(s) 1.43 2.08 0.04; Al(s) -4.04 -2.30 0.19"}}, "run_times": ["a search for a fragment's poses with the learned potential PET-MAD (99 atoms): 936 s on 16 vCPUs (Intel Xeon).", "a search for a step's saddles with the learned potential PET-MAD (99 atoms): 1,656 s on 16 vCPUs (AMD EPYC).", "rev-vdW-DF2 search for a saddle and its ends in our DFT code, with the learned potential PET-MAD choosing the steps, 2 runs (99 atoms): 429 to 1,378 s each on 16 vCPUs (AMD EPYC, Intel Xeon).", "rev-vdW-DF2 relaxation of a slab in our DFT code (84 atoms): 35 s on 16 vCPUs (AMD EPYC).", "rev-vdW-DF2 single point on a slab in our DFT code, with a search for lower electronic states, 3 runs (84 to 99 atoms): 17 to 881 s each on 16 vCPUs (AMD EPYC, Intel Xeon).", "r²SCAN+rVV10 single point on a slab in our DFT code, with a search for lower electronic states, 2 runs (84 to 99 atoms): 101 to 456 s each on 16 vCPUs (AMD EPYC, Intel Xeon).", "optB88-vdW single point on a slab in our DFT code, with a search for lower electronic states, 2 runs (84 to 99 atoms): 38 to 136 s each on 16 vCPUs (AMD EPYC, Intel Xeon).", "RPBE single point on a slab in our DFT code, with a search for lower electronic states, 2 runs (84 to 99 atoms): 43 to 58 s each on 16 vCPUs (AMD EPYC).", "searches for saddles and their ends with a learned potential, and not DFT (99 atoms): 30 s on one shared H100.", "rev-vdW-DF2 force constants of an adsorbate by finite differences in our DFT code, 3 runs (99 atoms): 464 to 1,292 s each on 16 vCPUs (AMD EPYC, Intel Xeon)."]}